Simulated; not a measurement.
{"material": "PtSn₂ on AlN(0001)", "family": "contacts to nitride semiconductors", "design": {"semiconductor": "AlN", "face": "(0001)", "contact": "PtSn2"}, "name": "PtSn₂ on AlN(0001)", "semiconductor": "AlN", "semiconductor_face": "(0001)", "contact": "PtSn2", "contact_structure": "relaxed from COD 1539835", "contact_space_group": "Fm-3m", "spin": "none, so any magnetic order is left out", "terminating_element": null, "segregated_element": null, "method": "Periodic cells of alternating semiconductor and contact, each with two interfaces and its own orientation of the contact, which takes the strain. The learned potential PET-MAD chose each cell's endings and arrangement. Our DFT code then relaxed all but the semiconductor's middle in r²SCAN (PAW, 480 eV). A barrier joins r²SCAN's Fermi level to the bulk's HSE06 band edges through the electrostatic potential in that middle, with spin–orbit coupling in the valence edge. It is the named face's, and the interface energy is the mean of that face's and the opposite one's. The interface energy is against the bulk semiconductor and the strained contact, whose strain energy is the learned potential's, at the chemical potentials given, which are in the middle of any range that is left free, and against the pure element for any added atoms. That with no reservoir has each cell at the potentials that favour it least, of those that the two crystals allow. A relaxation has settled once its forces are under 0.12 eV/Å and the next step promises under 0.03 eV, or once they are under 0.35 eV/Å and two steps have gained under 0.03 eV.", "check_against_measurements": {"summary": "This method failed its comparison with measurements on such contacts. Against published electron barriers of 13 contacts on GaN and AlN, it was 1.16 eV off (root mean square), though studies of n-type and p-type layers differ by more than that among themselves. Within one study, the difference between two contacts was 1.00 eV off, which is worse than the 0.42 eV of predicting none. AlGaN₂, BN, most compounds and interface energies are unchecked. That comparison came before the search was made to favour stoichiometric faces, and a rerun of most of its cases was still worse than predicting none. The calculated gaps of GaN and AlN are 3.15 and 5.61 eV, against a measured 3.43 (Liu et al., MRS Proceedings) and 6.02 (Physical Review B 82, 075208, 2010). So these values are this method's, and aren't known to be a real contact's.", "properties": {}}, "notes": ["on this polar face the barrier is rough, as the potential's slope in the semiconductor's middle is followed in a straight line to the face", "every interface is clean and at 0 K; the search lets the outer 3 to 4 Å of each crystal mix, which for a reactive metal can take up most or all of the contact, as that may be only 11 Å thick", "the search is short and can miss the lowest arrangement, and the barriers have no image lowering or band bending", "the k-mesh is shifted to leave out the zone's centre, so states at a band's very edge aren't sampled; a negative barrier means that the Fermi level lies in the band, and its size is rough", "VASP supplied the band edges' small steps from the k-mesh to the true extrema, and the spin–orbit shift", "in choosing the cells, any more or less N than a stoichiometric face has was priced at whichever end of the semiconductor's range of chemical potentials favours it least", "the search could add or remove outer atoms, so the element that meets the contact needn't be the one that usually ends this face"], "electron_barrier_eV": 2.6, "hole_barrier_eV": 3.01, "hse06_band_gap_eV": 5.61, "interface_energy_J_per_m2": 1.87, "interface_energy_with_no_reservoir_J_per_m2": 2.23, "values_are": "means over the cells", "cells_without_a_result": 0, "barrier_standard_error_eV": 0.19, "barrier_standard_error_is": "from the 0.27 eV by which such a contact's cells usually scatter", "chemical_potentials_against_the_elements_eV": {"Al": -1.63, "N": -1.63, "Pt": -0.78, "Sn": -0.39}, "cells": [{"contact_face": "(111)", "contact_strains_percent": [1.7, 1.7], "area_angstrom2": 75.2, "formula": "Al81N81Pt17Sn27", "electron_barrier_eV": 2.6, "hole_barrier_eV": 3.01, "interface_energy_J_per_m2": 1.87, "rough_electron_barrier_at_the_opposite_face_eV": 2.92, "k_mesh": [4, 4, 1], "largest_force_eV_per_angstrom": 0.024, "relaxation_settled": true, "thickest_mixed_layer_angstrom": 0.0, "contact_atoms": 44, "contact_atoms_over_3.6_angstrom_from_the_semiconductors": 26, "structure_from_the_learned_potential": {"lattice_angstrom": [[9.318, 0.0, 0.0], [-4.659, 8.069, 0.0], [1.644, 0.824, 36.087]], "species": ["Pt", "Sn", "Pt", "Pt", "Pt", "Sn", "Sn", "Sn", "Sn", "Sn", "Sn", "N", "N", "N", "N", "N", "N", "N", "N", "N", "Al", "Al", "Al", "Al", "Al", "Al", "Al", "Al", "Al", "N", "N", "N", "N", "N", "N", "N", "N", "N", "Al", "Al", "Al", "Al", "Al", "Al", "Al", "Al", "Al", "N", "N", "N", "N", "N", "N", "N", "N", "N", "Al", "Al", "Al", "Al", "Al", "Al", "Al", "Al", "Al", "N", "N", "N", "N", "N", "N", "N", "N", "N", "Al", "Al", "Al", "Al", "Al", "Al", "Al", "Al", "Al", "N", "N", "N", "N", "N", "N", "N", "N", "N", "Al", "Al", "Al", "Al", "Al", "Al", "Al", "Al", "Al", "N", "N", "N", "N", "N", "N", "N", "N", "N", "Al", "Al", "Al", "Al", "Al", "Al", "Al", "Al", "Al", "N", "N", "N", "N", "N", "N", "N", "N", "N", "Al", "Al", "Al", "Al", "Al", "Al", "Al", "Al", "Al", "N", "N", "N", "N", "N", "N", "N", "N", "N", "Al", "Al", "Al", "Al", "Al", "Al", "Al", "Al", "Al", "N", "N", "N", "N", "N", "N", "N", "N", "N", "Al", "Al", "Al", "Al", "Al", "Al", "Al", "Al", "Al", "Pt", "Pt", "Pt", "Pt", "Pt", "Sn", "Sn", "Sn", "Sn", "Sn", "Sn", "Sn", "Sn", "Pt", "Pt", "Pt", "Pt", "Sn", "Sn", "Sn", "Sn", "Sn", "Sn", "Sn", "Sn", "Pt", "Pt", "Pt", "Pt", "Sn", "Sn", "Sn", "Sn"], "cartesian_positions_angstrom": [[6.155, 3.614, -13.927], [-0.029, 7.188, -13.765], [2.611, 0.278, -12.582], [6.64, 0.256, -12.555], [-0.011, 4.877, -12.552], [2.673, 5.624, -12.463], [4.623, 2.174, -12.394], [-2.684, 5.661, -12.394], [1.616, 2.738, -12.308], [4.644, 7.984, -12.308], [-1.399, 2.599, -12.275], [-0.002, 5.343, -10.305], [6.239, 0.014, -10.305], [3.084, 5.388, -10.313], [3.07, 0.017, -10.305], [4.654, 2.656, -10.284], [-3.083, 5.394, -10.284], [1.556, 2.69, -10.166], [4.657, 8.061, -10.166], [-1.55, 2.685, -10.164], [-0.004, 7.172, -9.816], [4.656, 4.48, -9.746], [1.536, 4.496, -9.648], [3.082, 7.175, -9.648], [-1.532, 4.494, -9.642], [6.209, 1.764, -9.642], [3.103, 1.765, -9.633], [-3.086, 7.184, -9.634], [0.01, 1.784, -9.583], [-0.002, 7.172, -7.852], [4.658, 4.482, -7.831], [1.555, 4.49, -7.764], [3.1, 7.165, -7.765], [-1.554, 4.486, -7.762], [6.208, 1.79, -7.762], [3.111, 1.789, -7.756], [-3.101, 7.168, -7.756], [0.001, 1.791, -7.72], [0.0, 5.397, -7.182], [1.537, 8.058, -7.183], [3.111, 5.375, -7.173], [-1.538, 8.059, -7.177], [6.206, 5.374, -7.174], [4.659, 2.696, -7.174], [7.759, 2.692, -7.154], [1.559, 2.694, -7.154], [4.657, 8.059, -7.154], [-0.001, -0.005, -5.267], [-1.556, 2.69, -5.267], [-3.111, 5.375, -5.281], [3.111, -0.004, -5.28], [1.556, 2.691, -5.266], [0.0, 5.384, -5.284], [6.206, -0.005, -5.284], [4.66, 2.694, -5.281], [3.11, 5.376, -5.28], [3.103, 7.17, -4.679], [6.209, 1.79, -4.679], [4.659, 4.482, -4.672], [-3.104, 7.17, -4.679], [-0.0, 1.792, -4.677], [-1.553, 4.485, -4.679], [-0.0, 7.172, -4.673], [3.108, 1.791, -4.679], [1.553, 4.485, -4.679], [3.106, 7.173, -2.781], [6.212, 1.793, -2.781], [4.659, 4.483, -2.781], [-3.106, 7.173, -2.781], [0.0, 1.793, -2.781], [-1.553, 4.483, -2.781], [0.0, 7.173, -2.781], [3.106, 1.793, -2.781], [1.553, 4.483, -2.781], [0.0, 0.0, -2.193], [-1.553, 2.69, -2.193], [-3.106, 5.38, -2.193], [3.106, 0.0, -2.193], [1.553, 2.69, -2.193], [0.0, 5.38, -2.193], [6.212, 0.0, -2.193], [4.659, 2.69, -2.193], [3.106, 5.38, -2.193], [0.0, 0.0, -0.294], [-1.553, 2.69, -0.294], [-3.106, 5.38, -0.294], [3.106, 0.0, -0.294], [1.553, 2.69, -0.294], [0.0, 5.38, -0.294], [6.212, 0.0, -0.294], [4.659, 2.69, -0.294], [3.106, 5.38, -0.294], [3.106, 7.173, 0.294], [6.212, 1.793, 0.294], [4.659, 4.483, 0.294], [-3.106, 7.173, 0.294], [0.0, 1.793, 0.294], [-1.553, 4.483, 0.294], [0.0, 7.173, 0.294], [3.106, 1.793, 0.294], [1.553, 4.483, 0.294], [3.106, 7.173, 2.193], [6.212, 1.793, 2.193], [4.659, 4.483, 2.193], [-3.106, 7.173, 2.193], [0.0, 1.793, 2.193], [-1.553, 4.483, 2.193], [0.0, 7.173, 2.193], [3.106, 1.793, 2.193], [1.553, 4.483, 2.193], [0.0, 0.0, 2.781], [-1.553, 2.69, 2.781], [-3.106, 5.38, 2.781], [3.106, 0.0, 2.781], [1.553, 2.69, 2.781], [0.0, 5.38, 2.781], [6.212, 0.0, 2.781], [4.659, 2.69, 2.781], [3.106, 5.38, 2.781], [-0.0, 0.008, 4.685], [-1.546, 2.686, 4.685], [-3.106, 5.38, 4.697], [3.106, 0.008, 4.685], [1.553, 2.69, 4.706], [0.007, 5.376, 4.685], [6.212, 0.0, 4.7], [4.652, 2.686, 4.685], [3.099, 5.376, 4.685], [3.116, 7.167, 5.253], [6.212, 1.806, 5.253], [4.647, 4.477, 5.251], [-3.106, 7.186, 5.25], [0.001, 1.794, 5.284], [-1.541, 4.477, 5.251], [-0.01, 7.167, 5.253], [3.105, 1.794, 5.284], [1.553, 4.482, 5.284], [-3.106, 7.194, 7.154], [-1.535, 4.474, 7.156], [4.642, 4.474, 7.156], [-0.019, 7.163, 7.16], [6.212, 1.817, 7.161], [3.126, 7.163, 7.161], [3.107, 1.794, 7.221], [1.554, 4.485, 7.221], [-0.0, 1.794, 7.221], [6.212, 5.381, 7.63], [6.212, 0.002, 7.637], [-1.557, 8.06, 7.762], [4.664, 8.06, 7.763], [-0.011, 5.383, 7.764], [7.758, 2.7, 7.764], [3.117, 5.383, 7.765], [4.666, 2.7, 7.764], [1.553, 2.692, 7.794], [6.212, 5.38, 9.491], [6.211, 0.002, 9.497], [-1.56, 8.036, 9.721], [4.666, 8.037, 9.723], [-0.031, 5.393, 9.725], [7.739, 2.711, 9.726], [4.684, 2.712, 9.724], [3.138, 5.393, 9.726], [1.552, 2.691, 9.756], [0.065, 7.215, 10.252], [3.039, 7.215, 10.252], [6.211, 1.716, 10.254], [-0.023, 1.78, 10.289], [-1.634, 4.532, 10.273], [3.128, 1.779, 10.287], [4.741, 4.531, 10.272], [-3.106, 7.078, 10.273], [1.552, 4.512, 10.294], [1.553, 8.043, 12.305], [6.212, 5.363, 12.377], [8.557, 1.331, 12.666], [3.86, 1.329, 12.661], [1.543, 5.322, 12.684], [1.55, 2.661, 13.083], [3.931, 6.659, 13.196], [-0.83, 6.666, 13.208], [6.21, 2.737, 13.206], [6.204, 5.363, 15.185], [-0.735, 1.337, 15.334], [3.833, 1.348, 15.32], [1.557, 5.31, 15.351], [3.876, 6.704, 16.071], [6.212, 2.689, 16.082], [-0.798, 6.689, 16.092], [1.562, 2.655, 16.103], [-0.797, 4.02, 16.998], [-3.098, 7.991, 17.052], [3.939, 4.031, 17.051], [1.494, 8.082, 16.984], [3.803, 6.753, 18.897], [6.241, 2.742, 19.045], [-0.826, 6.645, 19.044], [1.639, 2.623, 18.861], [1.498, 8.081, 19.698], [3.87, 4.038, 19.797], [-3.134, 8.054, 19.797], [-0.601, 3.915, 19.67], [5.732, 5.64, 21.089], [8.672, 1.393, 20.848], [1.565, 5.215, 20.849], [3.794, 1.376, 20.831]]}, "structure_relaxed_in_r2scan": {"lattice_angstrom": [[9.318, 0.0, 0.0], [-4.659, 8.069, 0.0], [1.683, 0.8, 36.096]], "species": ["Pt", "Sn", "Pt", "Pt", "Pt", "Sn", "Sn", "Sn", "Sn", "Sn", "Sn", "N", "N", "N", "N", "N", "N", "N", "N", "N", "Al", "Al", "Al", "Al", "Al", "Al", "Al", "Al", "Al", "N", "N", "N", "N", "N", "N", "N", "N", "N", "Al", "Al", "Al", "Al", "Al", "Al", "Al", "Al", "Al", "N", "N", "N", "N", "N", "N", "N", "N", "N", "Al", "Al", "Al", "Al", "Al", "Al", "Al", "Al", "Al", "N", "N", "N", "N", "N", "N", "N", "N", "N", "Al", "Al", "Al", "Al", "Al", "Al", "Al", "Al", "Al", "N", "N", "N", "N", "N", "N", "N", "N", "N", "Al", "Al", "Al", "Al", "Al", "Al", "Al", "Al", "Al", "N", "N", "N", "N", "N", "N", "N", "N", "N", "Al", "Al", "Al", "Al", "Al", "Al", "Al", "Al", "Al", "N", "N", "N", "N", "N", "N", "N", "N", "N", "Al", "Al", "Al", "Al", "Al", "Al", "Al", "Al", "Al", "N", "N", "N", "N", "N", "N", "N", "N", "N", "Al", "Al", "Al", "Al", "Al", "Al", "Al", "Al", "Al", "N", "N", "N", "N", "N", "N", "N", "N", "N", "Al", "Al", "Al", "Al", "Al", "Al", "Al", "Al", "Al", "Pt", "Pt", "Pt", "Pt", "Pt", "Sn", "Sn", "Sn", "Sn", "Sn", "Sn", "Sn", "Sn", "Pt", "Pt", "Pt", "Pt", "Sn", "Sn", "Sn", "Sn", "Sn", "Sn", "Sn", "Sn", "Pt", "Pt", "Pt", "Pt", "Sn", "Sn", "Sn", "Sn"], "cartesian_positions_angstrom": [[6.109, 3.644, -13.905], [-0.025, 7.187, -13.751], [2.611, 0.285, -12.588], [6.631, 0.271, -12.53], [-0.026, 4.88, -12.531], [2.69, 5.619, -12.483], [4.602, 2.205, -12.379], [-2.716, 5.67, -12.38], [1.595, 2.741, -12.322], [4.635, 8.006, -12.322], [-1.408, 2.605, -12.282], [-0.001, 5.352, -10.257], [6.235, 0.014, -10.257], [3.083, 5.392, -10.299], [3.078, 0.015, -10.255], [4.658, 2.657, -10.258], [-3.078, 5.396, -10.258], [1.559, 2.691, -10.148], [4.66, 8.063, -10.149], [-1.548, 2.686, -10.15], [-0.003, 7.174, -9.797], [4.654, 4.485, -9.748], [1.537, 4.499, -9.651], [3.084, 7.178, -9.651], [-1.528, 4.496, -9.64], [6.212, 1.764, -9.64], [3.103, 1.764, -9.63], [-3.083, 7.189, -9.63], [0.013, 1.785, -9.584], [-0.0, 7.172, -7.816], [4.658, 4.483, -7.817], [1.557, 4.489, -7.751], [3.102, 7.166, -7.75], [-1.555, 4.485, -7.746], [6.21, 1.793, -7.745], [3.111, 1.792, -7.737], [-3.103, 7.168, -7.737], [0.002, 1.792, -7.709], [0.002, 5.396, -7.184], [1.539, 8.059, -7.184], [3.112, 5.376, -7.175], [-1.537, 8.06, -7.178], [6.206, 5.374, -7.175], [4.66, 2.697, -7.175], [7.76, 2.692, -7.156], [1.56, 2.696, -7.157], [4.657, 8.059, -7.157], [-0.001, -0.003, -5.261], [-1.555, 2.691, -5.26], [-3.111, 5.375, -5.273], [3.11, -0.003, -5.272], [1.555, 2.692, -5.261], [0.0, 5.384, -5.276], [6.208, -0.003, -5.276], [4.66, 2.696, -5.273], [3.111, 5.376, -5.273], [3.104, 7.171, -4.684], [6.21, 1.791, -4.684], [4.659, 4.483, -4.676], [-3.104, 7.171, -4.684], [0.0, 1.793, -4.681], [-1.552, 4.485, -4.684], [0.0, 7.172, -4.68], [3.108, 1.792, -4.684], [1.553, 4.486, -4.683], [3.106, 7.173, -2.781], [6.212, 1.793, -2.781], [4.659, 4.483, -2.781], [-3.106, 7.173, -2.781], [0.0, 1.793, -2.781], [-1.553, 4.483, -2.781], [0.0, 7.173, -2.781], [3.106, 1.793, -2.781], [1.553, 4.483, -2.781], [0.0, 0.0, -2.193], [-1.553, 2.69, -2.193], [-3.106, 5.38, -2.193], [3.106, 0.0, -2.193], [1.553, 2.69, -2.193], [0.0, 5.38, -2.193], [6.212, 0.0, -2.193], [4.659, 2.69, -2.193], [3.106, 5.38, -2.193], [0.0, 0.0, -0.294], [-1.553, 2.69, -0.294], [-3.106, 5.38, -0.294], [3.106, 0.0, -0.294], [1.553, 2.69, -0.294], [0.0, 5.38, -0.294], [6.212, 0.0, -0.294], [4.659, 2.69, -0.294], [3.106, 5.38, -0.294], [3.106, 7.173, 0.294], [6.212, 1.793, 0.294], [4.659, 4.483, 0.294], [-3.106, 7.173, 0.294], [0.0, 1.793, 0.294], [-1.553, 4.483, 0.294], [0.0, 7.173, 0.294], [3.106, 1.793, 0.294], [1.553, 4.483, 0.294], [3.106, 7.173, 2.193], [6.212, 1.793, 2.193], [4.659, 4.483, 2.193], [-3.106, 7.173, 2.193], [0.0, 1.793, 2.193], [-1.553, 4.483, 2.193], [0.0, 7.173, 2.193], [3.106, 1.793, 2.193], [1.553, 4.483, 2.193], [0.0, 0.0, 2.781], [-1.553, 2.69, 2.781], [-3.106, 5.38, 2.781], [3.106, 0.0, 2.781], [1.553, 2.69, 2.781], [0.0, 5.38, 2.781], [6.212, 0.0, 2.781], [4.659, 2.69, 2.781], [3.106, 5.38, 2.781], [-0.001, 0.007, 4.678], [-1.546, 2.685, 4.677], [-3.106, 5.38, 4.688], [3.107, 0.007, 4.678], [1.553, 2.69, 4.697], [0.007, 5.376, 4.677], [6.212, -0.0, 4.693], [4.653, 2.686, 4.678], [3.099, 5.377, 4.678], [3.117, 7.166, 5.262], [6.212, 1.806, 5.26], [4.646, 4.476, 5.257], [-3.106, 7.187, 5.257], [0.002, 1.794, 5.292], [-1.541, 4.476, 5.255], [-0.01, 7.166, 5.26], [3.105, 1.794, 5.293], [1.554, 4.481, 5.292], [-3.107, 7.194, 7.146], [-1.536, 4.473, 7.144], [4.64, 4.473, 7.147], [-0.018, 7.161, 7.157], [6.213, 1.815, 7.157], [3.125, 7.162, 7.161], [3.107, 1.792, 7.213], [1.554, 4.483, 7.212], [0.001, 1.792, 7.212], [6.211, 5.38, 7.644], [6.211, 0.001, 7.654], [-1.559, 8.059, 7.785], [4.666, 8.06, 7.787], [-0.011, 5.378, 7.782], [7.761, 2.701, 7.781], [3.117, 5.378, 7.788], [4.665, 2.7, 7.786], [1.554, 2.689, 7.822], [6.211, 5.38, 9.478], [6.209, 0.003, 9.499], [-1.563, 8.036, 9.712], [4.668, 8.041, 9.72], [-0.033, 5.384, 9.71], [7.746, 2.717, 9.708], [4.683, 2.714, 9.713], [3.135, 5.386, 9.722], [1.553, 2.689, 9.753], [0.059, 7.204, 10.255], [3.042, 7.21, 10.256], [6.216, 1.727, 10.255], [-0.027, 1.78, 10.324], [-1.642, 4.535, 10.279], [3.135, 1.776, 10.329], [4.747, 4.533, 10.29], [-3.106, 7.07, 10.29], [1.55, 4.512, 10.327], [1.554, 8.046, 12.311], [6.192, 5.38, 12.4], [8.547, 1.409, 12.69], [3.809, 1.36, 12.693], [1.483, 5.305, 12.702], [1.539, 2.674, 13.107], [3.89, 6.695, 13.198], [-0.85, 6.735, 13.216], [6.14, 2.723, 13.208], [6.194, 5.37, 15.207], [-0.76, 1.346, 15.348], [3.848, 1.337, 15.348], [1.537, 5.332, 15.358], [3.878, 6.705, 16.042], [6.211, 2.693, 16.119], [-0.801, 6.688, 16.135], [1.558, 2.662, 16.094], [-0.799, 4.022, 17.017], [-3.105, 8.005, 17.04], [3.92, 4.03, 17.036], [1.496, 8.081, 17.004], [3.805, 6.747, 18.857], [6.258, 2.707, 19.021], [-0.787, 6.644, 19.025], [1.636, 2.619, 18.849], [1.518, 8.07, 19.718], [3.877, 4.016, 19.767], [-3.112, 8.05, 19.77], [-0.627, 3.926, 19.683], [5.778, 5.607, 20.972], [8.668, 1.361, 20.828], [1.584, 5.228, 20.828], [3.809, 1.366, 20.808]]}}, {"contact_face": "(111)", "contact_strains_percent": [3.5, 3.5], "area_angstrom2": 58.5, "formula": "Al63N63Pt14Sn20", "electron_barrier_eV": 2.59, "hole_barrier_eV": 3.01, "interface_energy_J_per_m2": 1.87, "rough_electron_barrier_at_the_opposite_face_eV": 3.2, "k_mesh": [4, 4, 1], "largest_force_eV_per_angstrom": 0.096, "relaxation_settled": true, "thickest_mixed_layer_angstrom": 0.0, "contact_atoms": 34, "contact_atoms_over_3.6_angstrom_from_the_semiconductors": 19, "structure_from_the_learned_potential": {"lattice_angstrom": [[-1.553, 8.069, 0.0], [-6.212, -5.38, 0.0], [-3.643, 0.695, 35.816]], "species": ["Sn", "Pt", "Pt", "Pt", "Sn", "Sn", "Sn", "Sn", "N", "N", "N", "N", "N", "N", "N", "Al", "Al", "Al", "Al", "Al", "Al", "Al", "N", "N", "N", "N", "N", "N", "N", "Al", "Al", "Al", "Al", "Al", "Al", "Al", "N", "N", "N", "N", "N", "N", "N", "Al", "Al", "Al", "Al", "Al", "Al", "Al", "N", "N", "N", "N", "N", "N", "N", "Al", "Al", "Al", "Al", "Al", "Al", "Al", "N", "N", "N", "N", "N", "N", "N", "Al", "Al", "Al", "Al", "Al", "Al", "Al", "N", "N", "N", "N", "N", "N", "N", "Al", "Al", "Al", "Al", "Al", "Al", "Al", "N", "N", "N", "N", "N", "N", "N", "Al", "Al", "Al", "Al", "Al", "Al", "Al", "N", "N", "N", "N", "N", "N", "N", "Al", "Al", "Al", "Al", "Al", "Al", "Al", "N", "N", "N", "N", "N", "N", "N", "Al", "Al", "Al", "Al", "Al", "Al", "Al", "Pt", "Pt", "Pt", "Pt", "Pt", "Sn", "Sn", "Sn", "Sn", "Sn", "Sn", "Pt", "Pt", "Pt", "Sn", "Sn", "Sn", "Sn", "Sn", "Sn", "Pt", "Pt", "Pt", "Sn", "Sn", "Sn"], "cartesian_positions_angstrom": [[-4.659, -0.902, -13.572], [-4.459, -3.337, -12.538], [-6.869, 0.144, -12.541], [-2.652, 0.486, -12.537], [-7.763, 2.686, -12.307], [-4.717, 2.253, -12.331], [-3.452, 5.647, -12.331], [-1.148, 2.851, -12.333], [-4.654, -2.74, -10.31], [-6.256, 0.015, -10.311], [-3.069, 0.024, -10.309], [-4.656, 2.632, -10.214], [-3.155, 5.399, -10.213], [-1.51, 2.716, -10.215], [-0.001, -0.003, -10.158], [-4.659, -0.9, -9.827], [-4.688, 4.453, -9.664], [-1.561, 4.517, -9.664], [-3.07, 1.778, -9.663], [-6.222, 1.755, -9.62], [-6.179, -3.58, -9.62], [-1.578, -0.876, -9.619], [-4.659, -0.898, -7.858], [-4.664, 4.47, -7.768], [-3.095, 1.793, -7.768], [-1.56, 4.491, -7.769], [-6.21, 1.783, -7.742], [-6.205, -3.582, -7.742], [-1.562, -0.896, -7.741], [-4.652, -2.676, -7.182], [-3.124, -0.003, -7.182], [-6.202, -0.016, -7.182], [-3.114, 5.376, -7.166], [-1.551, 2.696, -7.166], [-4.654, 2.683, -7.166], [-0.0, -0.001, -7.156], [-4.655, -2.684, -5.281], [-6.207, -0.009, -5.281], [-3.115, -0.002, -5.281], [-4.658, 2.688, -5.271], [-0.0, -0.002, -5.265], [-1.554, 2.69, -5.271], [-3.107, 5.377, -5.271], [-6.209, -3.584, -4.682], [-1.553, 4.482, -4.679], [-4.659, -0.898, -4.674], [-6.211, 1.788, -4.682], [-1.558, -0.897, -4.682], [-3.106, 1.791, -4.679], [-4.66, 4.482, -4.679], [-6.212, -3.586, -2.781], [-1.553, 4.483, -2.781], [-4.659, -0.897, -2.781], [-6.212, 1.793, -2.781], [-1.553, -0.897, -2.781], [-3.106, 1.793, -2.781], [-4.659, 4.483, -2.781], [-4.659, -2.69, -2.193], [-6.212, 0.0, -2.193], [-3.106, 0.0, -2.193], [-4.659, 2.69, -2.193], [0.0, 0.0, -2.193], [-1.553, 2.69, -2.193], [-3.106, 5.38, -2.193], [-4.659, -2.69, -0.294], [-6.212, 0.0, -0.294], [-3.106, 0.0, -0.294], [-4.659, 2.69, -0.294], [0.0, 0.0, -0.294], [-1.553, 2.69, -0.294], [-3.106, 5.38, -0.294], [-6.212, -3.586, 0.294], [-1.553, 4.483, 0.294], [-4.659, -0.897, 0.294], [-6.212, 1.793, 0.294], [-1.553, -0.897, 0.294], [-3.106, 1.793, 0.294], [-4.659, 4.483, 0.294], [-6.212, -3.586, 2.193], [-1.553, 4.483, 2.193], [-4.659, -0.897, 2.193], [-6.212, 1.793, 2.193], [-1.553, -0.897, 2.193], [-3.106, 1.793, 2.193], [-4.659, 4.483, 2.193], [-4.659, -2.69, 2.781], [-6.212, 0.0, 2.781], [-3.106, 0.0, 2.781], [-4.659, 2.69, 2.781], [0.0, 0.0, 2.781], [-1.553, 2.69, 2.781], [-3.106, 5.38, 2.781], [-4.662, -2.688, 4.69], [-6.21, 0.006, 4.689], [-3.105, 0.005, 4.689], [-4.663, 2.684, 4.685], [0.005, -0.006, 4.687], [-1.555, 2.69, 4.69], [-3.105, 5.378, 4.689], [-6.215, -3.595, 5.258], [-1.545, 4.486, 5.261], [-4.659, -0.89, 5.262], [-6.21, 1.794, 5.286], [-1.552, -0.894, 5.26], [-3.112, 1.799, 5.269], [-4.661, 4.474, 5.253], [-4.664, 4.468, 7.154], [-6.219, -3.605, 7.166], [-1.558, -0.895, 7.169], [-1.533, 4.491, 7.174], [-4.653, -0.887, 7.174], [-3.113, 1.811, 7.192], [-6.208, 1.795, 7.223], [-4.663, -2.696, 7.697], [-3.114, 5.37, 7.701], [-1.541, 2.696, 7.722], [-3.101, 0.014, 7.735], [-1.568, 8.059, 7.776], [-6.197, -0.002, 7.78], [-4.659, 2.705, 7.795], [-4.679, -2.696, 9.583], [-3.132, 5.347, 9.588], [-1.517, 2.709, 9.652], [-3.093, 0.046, 9.669], [-0.053, -0.039, 9.722], [-6.169, -0.021, 9.741], [-4.649, 2.715, 9.775], [-1.573, 4.503, 10.246], [-4.584, -0.944, 10.24], [-6.194, -3.602, 10.269], [-3.052, 1.828, 10.259], [-1.618, -0.984, 10.27], [-6.229, 1.795, 10.328], [-4.704, 4.559, 10.308], [-3.203, -1.74, 12.383], [-5.092, -3.691, 12.52], [-2.284, 5.166, 12.516], [-1.641, 2.47, 12.513], [-6.423, 1.634, 12.819], [-5.786, -0.982, 13.203], [-4.195, 3.166, 13.217], [-1.163, -0.07, 13.209], [-3.14, -2.045, 15.151], [-1.548, 2.501, 15.246], [-6.229, 1.576, 15.47], [-4.132, 3.346, 16.035], [-5.698, -1.132, 16.036], [-1.073, -0.173, 16.021], [-5.169, -3.769, 16.963], [-2.133, 5.175, 16.882], [-3.605, 0.64, 16.901], [-4.131, 3.417, 18.858], [-5.77, -1.105, 18.856], [-1.002, -0.24, 18.852], [-5.186, -3.788, 19.683], [-2.094, 5.178, 19.6], [-3.634, 0.689, 19.58], [-1.601, 2.322, 20.646], [-3.238, -1.885, 20.638], [-6.065, 1.632, 20.647]]}, "structure_relaxed_in_r2scan": {"lattice_angstrom": [[-1.553, 8.069, 0.0], [-6.212, -5.38, 0.0], [-3.564, 0.6, 35.885]], "species": ["Sn", "Pt", "Pt", "Pt", "Sn", "Sn", "Sn", "Sn", "N", "N", "N", "N", "N", "N", "N", "Al", "Al", "Al", "Al", "Al", "Al", "Al", "N", "N", "N", "N", "N", "N", "N", "Al", "Al", "Al", "Al", "Al", "Al", "Al", "N", "N", "N", "N", "N", "N", "N", "Al", "Al", "Al", "Al", "Al", "Al", "Al", "N", "N", "N", "N", "N", "N", "N", "Al", "Al", "Al", "Al", "Al", "Al", "Al", "N", "N", "N", "N", "N", "N", "N", "Al", "Al", "Al", "Al", "Al", "Al", "Al", "N", "N", "N", "N", "N", "N", "N", "Al", "Al", "Al", "Al", "Al", "Al", "Al", "N", "N", "N", "N", "N", "N", "N", "Al", "Al", "Al", "Al", "Al", "Al", "Al", "N", "N", "N", "N", "N", "N", "N", "Al", "Al", "Al", "Al", "Al", "Al", "Al", "N", "N", "N", "N", "N", "N", "N", "Al", "Al", "Al", "Al", "Al", "Al", "Al", "Pt", "Pt", "Pt", "Pt", "Pt", "Sn", "Sn", "Sn", "Sn", "Sn", "Sn", "Pt", "Pt", "Pt", "Sn", "Sn", "Sn", "Sn", "Sn", "Sn", "Pt", "Pt", "Pt", "Sn", "Sn", "Sn"], "cartesian_positions_angstrom": [[-4.611, -0.862, -13.618], [-4.531, -3.283, -12.505], [-6.838, 0.135, -12.548], [-2.625, 0.513, -12.522], [-7.755, 2.666, -12.31], [-4.679, 2.329, -12.337], [-3.44, 5.568, -12.338], [-1.161, 2.86, -12.319], [-4.654, -2.727, -10.27], [-6.25, 0.013, -10.278], [-3.073, 0.028, -10.273], [-4.651, 2.644, -10.202], [-3.155, 5.395, -10.204], [-1.509, 2.723, -10.196], [0.003, -0.005, -10.155], [-4.658, -0.892, -9.805], [-4.69, 4.462, -9.653], [-1.555, 4.522, -9.656], [-3.071, 1.779, -9.659], [-6.214, 1.755, -9.624], [-6.178, -3.577, -9.618], [-1.582, -0.876, -9.625], [-4.659, -0.897, -7.829], [-4.663, 4.473, -7.754], [-3.095, 1.797, -7.756], [-1.561, 4.491, -7.755], [-6.21, 1.787, -7.735], [-6.207, -3.585, -7.732], [-1.558, -0.896, -7.736], [-4.653, -2.675, -7.18], [-3.12, -0.002, -7.184], [-6.202, -0.013, -7.182], [-3.113, 5.378, -7.163], [-1.552, 2.696, -7.164], [-4.654, 2.684, -7.163], [0.0, -0.003, -7.156], [-4.656, -2.684, -5.275], [-6.208, -0.006, -5.276], [-3.112, -0.0, -5.277], [-4.658, 2.689, -5.265], [0.0, -0.001, -5.26], [-1.553, 2.691, -5.266], [-3.107, 5.378, -5.265], [-6.209, -3.584, -4.683], [-1.552, 4.484, -4.681], [-4.659, -0.896, -4.679], [-6.211, 1.789, -4.683], [-1.557, -0.896, -4.683], [-3.105, 1.792, -4.682], [-4.66, 4.483, -4.681], [-6.212, -3.586, -2.781], [-1.553, 4.483, -2.781], [-4.659, -0.897, -2.781], [-6.212, 1.793, -2.781], [-1.553, -0.897, -2.781], [-3.106, 1.793, -2.781], [-4.659, 4.483, -2.781], [-4.659, -2.69, -2.193], [-6.212, 0.0, -2.193], [-3.106, 0.0, -2.193], [-4.659, 2.69, -2.193], [0.0, 0.0, -2.193], [-1.553, 2.69, -2.193], [-3.106, 5.38, -2.193], [-4.659, -2.69, -0.294], [-6.212, 0.0, -0.294], [-3.106, 0.0, -0.294], [-4.659, 2.69, -0.294], [0.0, 0.0, -0.294], [-1.553, 2.69, -0.294], [-3.106, 5.38, -0.294], [-6.212, -3.586, 0.294], [-1.553, 4.483, 0.294], [-4.659, -0.897, 0.294], [-6.212, 1.793, 0.294], [-1.553, -0.897, 0.294], [-3.106, 1.793, 0.294], [-4.659, 4.483, 0.294], [-6.212, -3.586, 2.193], [-1.553, 4.483, 2.193], [-4.659, -0.897, 2.193], [-6.212, 1.793, 2.193], [-1.553, -0.897, 2.193], [-3.106, 1.793, 2.193], [-4.659, 4.483, 2.193], [-4.659, -2.69, 2.781], [-6.212, 0.0, 2.781], [-3.106, 0.0, 2.781], [-4.659, 2.69, 2.781], [0.0, 0.0, 2.781], [-1.553, 2.69, 2.781], [-3.106, 5.38, 2.781], [-4.664, -2.685, 4.686], [-6.211, 0.01, 4.685], [-3.107, 0.01, 4.683], [-4.666, 2.688, 4.682], [0.002, -0.003, 4.684], [-1.558, 2.694, 4.686], [-3.108, 5.382, 4.687], [-6.218, -3.591, 5.261], [-1.547, 4.49, 5.262], [-4.66, -0.886, 5.264], [-6.212, 1.798, 5.289], [-1.557, -0.888, 5.262], [-3.115, 1.802, 5.273], [-4.664, 4.477, 5.257], [-4.67, 4.474, 7.151], [-6.226, -3.599, 7.16], [-1.567, -0.884, 7.163], [-1.54, 4.498, 7.165], [-4.657, -0.881, 7.167], [-3.119, 1.816, 7.184], [-6.212, 1.802, 7.215], [-4.67, -2.688, 7.704], [-3.119, 5.381, 7.702], [-1.55, 2.702, 7.734], [-3.11, 0.023, 7.756], [-1.574, 8.064, 7.782], [-6.201, 0.004, 7.785], [-4.661, 2.709, 7.812], [-4.694, -2.683, 9.576], [-3.14, 5.363, 9.573], [-1.53, 2.726, 9.634], [-3.109, 0.057, 9.675], [-0.059, -0.032, 9.704], [-6.177, -0.007, 9.721], [-4.654, 2.73, 9.769], [-1.581, 4.518, 10.226], [-4.598, -0.934, 10.252], [-6.215, -3.592, 10.262], [-3.054, 1.841, 10.305], [-1.629, -0.969, 10.27], [-6.236, 1.809, 10.326], [-4.712, 4.574, 10.292], [-3.207, -1.835, 12.417], [-5.205, -3.757, 12.51], [-2.209, 5.153, 12.514], [-1.769, 2.348, 12.571], [-6.306, 1.555, 12.811], [-5.855, -1.131, 13.24], [-4.212, 3.264, 13.25], [-1.122, -0.166, 13.211], [-3.13, -2.05, 15.237], [-1.585, 2.457, 15.308], [-6.192, 1.563, 15.473], [-4.127, 3.35, 16.142], [-5.717, -1.155, 16.069], [-1.057, -0.209, 16.048], [-5.167, -3.791, 16.997], [-2.096, 5.15, 16.925], [-3.606, 0.61, 16.975], [-4.056, 3.383, 18.898], [-5.699, -1.132, 18.885], [-0.934, -0.272, 18.854], [-5.09, -3.845, 19.703], [-2.028, 5.161, 19.636], [-3.511, 0.658, 19.65], [-1.495, 2.256, 20.76], [-3.132, -1.956, 20.714], [-5.954, 1.6, 20.741]]}}], "notes_on_the_results": {"notes": ["the search could add or remove atoms at the chemical potentials given, as if from a reservoir, and the interface energy includes what that gained; had the two crystals been their only source, with pure elements left over, the same cells would give 2.23 J/m², or less if those elements reacted in turn"]}, "run_times": ["structure search with the learned potential PET-MAD, 2 runs (160 to 206 atoms): 755 to 1,000 s each on 16 vCPUs (AMD EPYC).", "r²SCAN relaxation in our DFT code, 2 runs (160 to 206 atoms): 272 to 351 s each on 16 vCPUs (AMD EPYC).", "r²SCAN single point in our DFT code (206 atoms): 860 s on 16 vCPUs (AMD EPYC).", "r²SCAN single point in our DFT code (160 atoms): 133 s on 16 vCPUs (AMD EPYC)."]}